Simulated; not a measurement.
{"subject": "A step of wet etching: the Si–Ge bond of Si(OH)₂–Ge on an edge of a ten-atom cage cut from silicon and capped with H, as on a (100) face, with Si elsewhere, attacked in water by HF₂⁻, with 3 further water molecules", "context": "The cluster is a free molecule that stands for one site of SiGe, with no lattice to hold it. The etchant is met in buffered and dilute HF. Clusters and etchants are crossed systematically, so this needn't be a workable etch, and one step's rate isn't a film's etch rate.", "cluster_smiles": "O[Si:1]1(O)[SiH]2[SiH2][SiH]3[SiH2][SiH]([SiH2]2)[SiH2][GeH:2]1[SiH2]3", "etchant_smiles": "[F-:3].F", "numbered_atoms": "1 is the centre, 2 leaves it, and 3 or an atom like it attacks. Protons on N, O, S and halogens are free to move, so the names are of the starting forms.", "total_charge": -1, "method": {"search": "A learned potential (OrbMol-v2), with a correction for the solvent that we fitted to DFT, searched at random for the complexes, intermediates and saddles, with protons passing directly or by way of the other molecules. It kept only paths on which the named etchant breaks the named bond, though a water may bind the centre too, and which leave the cluster's other bonds whole. So an attack by another of the molecules, on another bond or on a capping group may be faster. Most of that search ran on a quicker network that we taught to copy the potential, which then refined the lowest. All structures are closed shells, so no path by way of radicals, or of the solid's own electrons and holes, was searched.", "structures_and_vibrations": "B3LYP-D4 in PySCF, in a C-PCM continuum of water with SMD's radii (but at least 2 Å for metals), then converged the lowest candidates, followed each saddle downhill to both its ends by relaxations in short steps, and gave the vibrations, by differences of its forces. Its basis is def2-SVP on H to F, and def2-TZVP on heavier atoms without the main groups' f functions, with diffuse functions on N, chalcogens and halogens. Every structure, vibration and energy here is from DFT or beyond. ", "energies": "Final energies are single points by PySCF, in the def2-TZVPD basis with density fitting, in SMD's continuum of water at 25 °C, with SMD18's radii for Br and I and at least 2 Å for each metal. Elements past Kr have def2's scalar-relativistic core potentials, and there is no other relativity, no spin–orbit coupling and no counterpoise correction. The second continuum is C-PCM, with 1.2 times the van der Waals radii (1.32 Å for H, and at least 2.4 Å for metals) and no surface tensions. The values in a vacuum are on the same structures. There most ions with two or more negative charges don't bind their last electrons, which only the basis holds in.", "charges_and_bond_orders": "Charges, Wiberg's bond orders (both in intrinsic atomic orbitals) and frontier levels are ωB97M-V's in SMD. Atoms are numbered by their lines in that point's own structure, and angles are in degrees.", "free_energies": "A free energy adds to each method's energy the zero-point and thermal terms of a rigid rotor and harmonic oscillator, with Grimme's free-rotor entropy for soft modes, at 1 mol/L. Each state is the lowest arrangement that was found for it, with no symmetry number or entropy of conformers, so values are for one bond. Changes of conformer and of hydrogen bonds, the moves of protons away from an intermediate's centre or within the reactants' and products' complexes, and a metal's uptake of water are all taken to be fast.", "barriers_and_rates": "The barrier is the largest rise in free energy along the path, from the separate reactants, their complex, or any intermediate that is reached before that rise's top. B3LYP-D4, with estimated thermal terms, judges which minima off the path are so reached. But where such a minimum seemed deep enough to raise the barrier, and its way in lay within about 30 kJ/mol of that top, ωB97M-V at 25 °C settles it for all methods. Every method's barrier is along the path that is lowest by ωB97M-V, which needn't be its own lowest. Rates are Eyring's, with no tunnelling or recrossing. The continuum is that of pure water at 25 °C at every temperature, which is a rough stand-in for a hot or concentrated bath, and its own entropy is counted in the energy. Bringing molecules together costs a gas's entropy here, so a barrier from the separate reactants probably grows too fast with temperature, by roughly 15 kJ/mol in 100 K, and these rates give no reliable activation energy."}, "known_errors": "These calculations missed their check against measurements, in every method. On 31 measured rates of molecules in water, ωB97M-V's barriers are 13 kJ/mol (17%) off on average, which is over a hundredfold in rate. It orders 49 of 53 clearly different pairs of molecules' rates rightly, but its differences are about as far off as the measured ones are large. Against 19 etch rates of Si, Ge and their compounds, each taken as one site's barrier, it's 27 kJ/mol (30%) off, and orders only 16 of 21 clear pairs rightly, so it doesn't predict selectivities. Its 22 activation energies are 30 kJ/mol (51%) too low on average. No molecule tested an oxidation, fluoride's attack on Si, or any bond of Si or Ge but Si–O, and nothing tested HfO₂, ZrO₂, a low-k film or any III–V compound but AlN. For bonds of Ge, ωB97M-V rightly makes SiGe slower than Si in TMAH, but with a barrier 40 kJ/mol (46%) too high. That of Ge in H₂O₂ is 57 (83%) too high, which wrongly makes it slower than Si there, though it really etches far faster. In our own tests, three new searches in place of the one, with an earlier and less thorough way of following them up, moved 102 barriers by 4 kJ/mol (6%) on average, 13 of them by over 10, and by at most 26. Converging and vibrating the structures again in a triple-zeta basis on every atom moved 21 smaller cases' barriers by 1.2 kJ/mol (1.4%) on average, and by at most 4. The forces leave out the grid's response. Adding it, on a finer grid, moved 34 structures' free energies by 0.3 kJ/mol on average (0.4% of a typical barrier), and by at most 3.", "separate_reactants": {"about": "The zero of every level is the cluster alone at 1 mol/L, and the etchant together with its waters at 1 mol/L, each in the continuum. The etchant's waters are arranged as in a further search, for forms with fewer hydrogen bonds, whose softer vibrations lower the free energy. ", "cluster": {"centre": "Si2", "centre's_charge": 1.15, "centre's_neighbours": [{"atoms": "Si2–Ge11", "group": "GeH(Si)(Si), which leaves", "length_ang": 2.4, "bond_order": 0.89, "charge": -0.18}, {"atoms": "Si2–O1", "group": "OH", "length_ang": 1.663, "bond_order": 0.76, "charge": -0.9, "hydrogen_bonds_accepted": 0, "angle_from_the_leaving_atom": 110}, {"atoms": "Si2–O3", "group": "OH", "length_ang": 1.663, "bond_order": 0.76, "charge": -0.9, "hydrogen_bonds_accepted": 0, "angle_from_the_leaving_atom": 111}, {"atoms": "Si2–Si4", "group": "SiH(Si)(Si)", "length_ang": 2.342, "bond_order": 0.94, "charge": -0.01, "angle_from_the_leaving_atom": 111}], "highest_filled_eV": -8.875, "lowest_empty_eV": 0.431}, "etchant_with_its_waters": {"molecules": "HF₂⁻ + 3 H₂O", "highest_filled_eV": -11.33, "imaginary_modes_counted_as_real_per_cm": ["52i"]}}, "mechanism": "associative: the centre takes a new group, and the bond breaks afterwards", "lowest_path_found": [{"point": "the reactants' complex", "molecules": "GeSi₉H₁₆O₂ + HF₂⁻ + 3 H₂O", "free_energy_at_25_C_kJ_per_mol": {"ωB97M-V": 23.3, "PBE0-D3(BJ)": 14.9, "r²SCAN-D4": 11.0, "LC-ωPBE-D3(BJ)": 25.6, "ωB97M-V in C-PCM": 14.0}, "energy_without_thermal_terms_by_ωB97M-V_kJ_per_mol": -52.4, "centre": "Si2", "centre's_charge": 1.16, "centre's_neighbours": [{"atoms": "Si2–Ge11", "group": "GeH(Si)(Si), which leaves", "length_ang": 2.4, "bond_order": 0.9, "charge": -0.16}, {"atoms": "Si2–O1", "group": "OH", "length_ang": 1.659, "bond_order": 0.75, "charge": -0.89, "hydrogen_bonds_accepted": 1, "angle_from_the_leaving_atom": 110}, {"atoms": "Si2–O3", "group": "OH", "length_ang": 1.647, "bond_order": 0.79, "charge": -0.93, "hydrogen_bonds_accepted": 0, "angle_from_the_leaving_atom": 107}, {"atoms": "Si2–Si4", "group": "SiH(Si)(Si)", "length_ang": 2.357, "bond_order": 0.9, "charge": -0.05, "angle_from_the_leaving_atom": 110}]}, {"point": "saddle 1", "what": "Between the two ends of its descents, Si2–F14 forms.", "unstable_mode_per_cm": "143i", "that_mode_mostly_changes": ["Si2–F14"], "free_energy_at_25_C_kJ_per_mol": {"ωB97M-V": 48.8, "PBE0-D3(BJ)": 52.5, "r²SCAN-D4": 39.9, "LC-ωPBE-D3(BJ)": 62.2, "ωB97M-V in C-PCM": 45.2}, "energy_without_thermal_terms_by_ωB97M-V_kJ_per_mol": -30.5, "centre": "Si2", "centre's_charge": 1.23, "centre's_neighbours": [{"atoms": "Si2–Ge11", "group": "GeH(Si)(Si), which leaves", "length_ang": 2.448, "bond_order": 0.8, "charge": -0.2}, {"atoms": "Si2–O1", "group": "OH", "length_ang": 1.654, "bond_order": 0.77, "charge": -0.92, "hydrogen_bonds_accepted": 0, "angle_from_the_leaving_atom": 95}, {"atoms": "Si2–O3", "group": "OH", "length_ang": 1.674, "bond_order": 0.73, "charge": -0.91, "hydrogen_bonds_accepted": 0, "angle_from_the_leaving_atom": 95}, {"atoms": "Si2–Si4", "group": "SiH(Si)(Si)", "length_ang": 2.357, "bond_order": 0.87, "charge": -0.04, "angle_from_the_leaving_atom": 103}, {"atoms": "Si2–F14", "group": "F", "length_ang": 2.201, "bond_order": 0.2, "charge": -0.64, "hydrogen_bonds_accepted": 2, "angle_from_the_leaving_atom": 174}]}, {"point": "intermediate 1", "what": "an adduct", "molecules": "GeSi₉H₁₆O₂F⁻ + HF + 3 H₂O", "free_energy_at_25_C_kJ_per_mol": {"ωB97M-V": 28.0, "PBE0-D3(BJ)": 31.5, "r²SCAN-D4": 18.1, "LC-ωPBE-D3(BJ)": 48.4, "ωB97M-V in C-PCM": 21.6}, "energy_without_thermal_terms_by_ωB97M-V_kJ_per_mol": -55.0, "centre": "Si2", "centre's_charge": 1.36, "centre's_neighbours": [{"atoms": "Si2–Ge11", "group": "GeH(Si)(Si), which leaves", "length_ang": 2.611, "bond_order": 0.61, "charge": -0.3}, {"atoms": "Si2–O1", "group": "OH", "length_ang": 1.68, "bond_order": 0.71, "charge": -0.89, "hydrogen_bonds_accepted": 1, "angle_from_the_leaving_atom": 94}, {"atoms": "Si2–O3", "group": "OH", "length_ang": 1.706, "bond_order": 0.67, "charge": -0.88, "hydrogen_bonds_accepted": 1, "angle_from_the_leaving_atom": 83}, {"atoms": "Si2–Si4", "group": "SiH(Si)(Si)", "length_ang": 2.368, "bond_order": 0.86, "charge": -0.04, "angle_from_the_leaving_atom": 94}, {"atoms": "Si2–F13", "group": "F", "length_ang": 1.735, "bond_order": 0.46, "charge": -0.66, "hydrogen_bonds_accepted": 0, "angle_from_the_leaving_atom": 173}]}, {"point": "saddle 2", "what": "Between the two ends of its descents, Si2–Ge11 breaks.", "unstable_mode_per_cm": "64i", "that_mode_mostly_changes": ["Si2–Ge11"], "free_energy_at_25_C_kJ_per_mol": {"ωB97M-V": 30.0, "PBE0-D3(BJ)": 36.6, "r²SCAN-D4": 23.9, "LC-ωPBE-D3(BJ)": 60.1, "ωB97M-V in C-PCM": 22.9}, "energy_without_thermal_terms_by_ωB97M-V_kJ_per_mol": -52.6, "centre": "Si2", "centre's_charge": 1.49, "centre's_neighbours": [{"atoms": "Si2–Ge11", "group": "GeH(Si)(Si), which leaves", "length_ang": 3.059, "bond_order": 0.28, "charge": -0.43}, {"atoms": "Si2–O1", "group": "OH", "length_ang": 1.649, "bond_order": 0.75, "charge": -0.89, "hydrogen_bonds_accepted": 1, "angle_from_the_leaving_atom": 89}, {"atoms": "Si2–O3", "group": "OH", "length_ang": 1.678, "bond_order": 0.7, "charge": -0.88, "hydrogen_bonds_accepted": 1, "angle_from_the_leaving_atom": 77}, {"atoms": "Si2–Si4", "group": "SiH(Si)(Si)", "length_ang": 2.334, "bond_order": 0.9, "charge": -0.03, "angle_from_the_leaving_atom": 84}, {"atoms": "Si2–F13", "group": "F", "length_ang": 1.674, "bond_order": 0.54, "charge": -0.62, "hydrogen_bonds_accepted": 0, "angle_from_the_leaving_atom": 173}]}, {"point": "intermediate 2", "what": "an intermediate with the bond broken and a new group on the centre", "molecules": "GeSi₉H₁₆O₂F⁻ + HF + 3 H₂O", "free_energy_at_25_C_kJ_per_mol": {"ωB97M-V": 12.0, "PBE0-D3(BJ)": 15.1, "r²SCAN-D4": -0.2, "LC-ωPBE-D3(BJ)": 44.0, "ωB97M-V in C-PCM": 5.0}, "energy_without_thermal_terms_by_ωB97M-V_kJ_per_mol": -67.0, "centre": "Si2", "centre's_charge": 1.6, "centre's_neighbours": [{"atoms": "Si2–Ge11", "group": "GeH(Si)(Si), which leaves", "length_ang": 4.164, "bond_order": 0, "charge": -0.48}, {"atoms": "Si2–O1", "group": "OH", "length_ang": 1.643, "bond_order": 0.75, "charge": -0.89, "hydrogen_bonds_accepted": 1, "angle_from_the_leaving_atom": 46}, {"atoms": "Si2–O3", "group": "OH", "length_ang": 1.639, "bond_order": 0.76, "charge": -0.91, "hydrogen_bonds_accepted": 1, "angle_from_the_leaving_atom": 105}, {"atoms": "Si2–Si4", "group": "SiH(Si)(Si)", "length_ang": 2.339, "bond_order": 0.9, "charge": -0.08, "angle_from_the_leaving_atom": 79}, {"atoms": "Si2–F13", "group": "F", "length_ang": 1.625, "bond_order": 0.62, "charge": -0.59, "hydrogen_bonds_accepted": 0, "angle_from_the_leaving_atom": 146}]}, {"point": "saddle 3", "what": "Between the two ends of its descents, H19 moves from O3 to Ge11.", "unstable_mode_per_cm": "1475i", "that_mode_mostly_changes": ["O3–H19", "Ge11–H19"], "free_energy_at_25_C_kJ_per_mol": {"ωB97M-V": 31.6, "PBE0-D3(BJ)": 28.1, "r²SCAN-D4": 5.1, "LC-ωPBE-D3(BJ)": 53.2, "ωB97M-V in C-PCM": 22.8}, "energy_without_thermal_terms_by_ωB97M-V_kJ_per_mol": -31.6, "centre": "Si2", "centre's_charge": 1.59, "centre's_neighbours": [{"atoms": "Si2–Ge11", "group": "GeH₂(Si)(Si), which leaves", "length_ang": 4.193, "bond_order": 0, "charge": -0.28}, {"atoms": "Si2–O1", "group": "OH", "length_ang": 1.639, "bond_order": 0.79, "charge": -0.93, "hydrogen_bonds_accepted": 0, "angle_from_the_leaving_atom": 144}, {"atoms": "Si2–O3", "group": "O", "length_ang": 1.612, "bond_order": 0.84, "charge": -0.96, "hydrogen_bonds_accepted": 3, "angle_from_the_leaving_atom": 38}, {"atoms": "Si2–Si4", "group": "SiH(Si)(Si)", "length_ang": 2.338, "bond_order": 0.89, "charge": -0.08, "angle_from_the_leaving_atom": 82}, {"atoms": "Si2–F13", "group": "F", "length_ang": 1.642, "bond_order": 0.58, "charge": -0.6, "hydrogen_bonds_accepted": 0, "angle_from_the_leaving_atom": 104}], "other_changing_bonds": [{"atoms": "O3–H19", "length_ang": 1.278, "bond_order": 0.35}, {"atoms": "Ge11–H19", "length_ang": 1.808, "bond_order": 0.57}]}, {"point": "the products' complex", "molecules": "GeSi₉H₁₇O₂F + F⁻ + 3 H₂O", "free_energy_at_25_C_kJ_per_mol": {"ωB97M-V": -64.2, "PBE0-D3(BJ)": -45.3, "r²SCAN-D4": -67.4, "LC-ωPBE-D3(BJ)": -46.7, "ωB97M-V in C-PCM": -70.0}, "energy_without_thermal_terms_by_ωB97M-V_kJ_per_mol": -138.9, "centre": "Si2", "centre's_charge": 1.59, "centre's_neighbours": [{"atoms": "Si2–Ge11", "group": "GeH₂(Si)(Si), which leaves", "length_ang": 4.905, "bond_order": 0, "charge": 0.07}, {"atoms": "Si2–O1", "group": "OH", "length_ang": 1.626, "bond_order": 0.8, "charge": -0.92, "hydrogen_bonds_accepted": 0}, {"atoms": "Si2–O3", "group": "OH", "length_ang": 1.622, "bond_order": 0.83, "charge": -0.95, "hydrogen_bonds_accepted": 0}, {"atoms": "Si2–Si4", "group": "SiH(Si)(Si)", "length_ang": 2.328, "bond_order": 0.91, "charge": -0.06}, {"atoms": "Si2–F13", "group": "F", "length_ang": 1.642, "bond_order": 0.58, "charge": -0.6, "hydrogen_bonds_accepted": 0}]}], "barrier": {"at_25_C_kJ_per_mol": {"ωB97M-V": 48.8, "PBE0-D3(BJ)": 52.5, "r²SCAN-D4": 39.9, "LC-ωPBE-D3(BJ)": 62.2, "ωB97M-V in C-PCM": 45.2}, "range_over_the_methods_kJ_per_mol": 22.3, "that_range_as_percent_of_ωB97M-V's_barrier": 46, "by_ωB97M-V_it_runs": "from the separate reactants to saddle 1", "its_parts_by_ωB97M-V_kJ_per_mol": {"energy_in_a_vacuum": -124.9, "the_continuum": 94.4, "zero_point_energy": 13.9, "thermal_enthalpy": -6.9, "minus_T_times_entropy": 72.3}, "the_same_rise_by_the_structures'_B3LYP-D4_kJ_per_mol": 62.2}, "rates": [{"celsius": 25, "barrier_by_ωB97M-V_kJ_per_mol": 48.8, "log10_of_the_rate_per_second_with_1_mol_per_L_of_etchant": {"ωB97M-V": 4.2, "PBE0-D3(BJ)": 3.6, "r²SCAN-D4": 5.8, "LC-ωPBE-D3(BJ)": 1.9, "ωB97M-V in C-PCM": 4.9}, "log10_of_the_dilute_rate_constant_from_the_separate_reactants_by_ωB97M-V_L_per_mol_s": 4.2}, {"celsius": 80, "barrier_by_ωB97M-V_kJ_per_mol": 61.7, "log10_of_the_rate_per_second_with_1_mol_per_L_of_etchant": {"ωB97M-V": 3.7, "PBE0-D3(BJ)": 3.2, "r²SCAN-D4": 5.1, "LC-ωPBE-D3(BJ)": 1.8, "ωB97M-V in C-PCM": 4.3}}], "net_reaction": {"about": "That bond's reaction with the neutral reagent, between separate molecules in the continuum with no explicit water, each at 1 mol/L but for water, which is pure. Against eight measured equilibria, ωB97M-V's net reactions are 28 kJ/mol (109%) too favourable for the four in which HF replaces a borate's OH, and 6 (47%) off on average for the rest. Against the NBS tables (Wagman et al., J. Phys. Chem. Ref. Data 11, Suppl. 2, 1982), ωB97M-V in SMD hydrates a lone HF 14 kJ/mol (43%) too weakly, and a water 4 kJ/mol (16%) too strongly, which by itself makes the side with HF too high.", "smiles": "F + O[Si]1(O)[SiH]2[SiH2][SiH]3[SiH2][SiH]([SiH2]2)[SiH2][GeH]1[SiH2]3 >> O[Si](O)(F)[SiH]1[SiH2][SiH]2[SiH2][GeH2][SiH2][SiH]([SiH2]2)[SiH2]1", "free_energy_at_25_C_kJ_per_mol": {"ωB97M-V": -96.2, "PBE0-D3(BJ)": -77.3, "r²SCAN-D4": -97.2, "LC-ωPBE-D3(BJ)": -82.4, "ωB97M-V in C-PCM": -93.2}, "energy_without_thermal_terms_by_ωB97M-V_kJ_per_mol": -129.9}, "other_saddles_or_held_points": {"about": "These are the structures' own B3LYP-D4 energies, with no thermal terms, above the reactants' complex. None is on the paths above.", "list": [{"between": ["intermediate 1", "an adduct"], "is_a_saddle": true, "energy_kJ_per_mol": 43.0, "changing_bonds_ang": ["O–H 1.27", "F–H 1.25", "O–H 1.15", "O–H 1.12"]}, {"between": ["the reactants' complex", "an adduct"], "is_a_saddle": true, "energy_kJ_per_mol": 61.2, "changing_bonds_ang": ["Si–F 2.41", "O–H 1.38", "F–H 1.03"]}]}, "starts_in_the_search": 9975, "series": ["M(OH)₂–M′ in a ten-atom cage, as on a (100) face, in which what changes is the elements", "Si(OH)₂–Ge on an edge of a ten-atom cage cut from silicon and capped with H, as on a (100) face, with Si elsewhere with each etchant"], "structures_ang": {"the separate cluster": ["O 2.396 -1.048 -2.482", "Si 1.957 0.126 -1.388", "O 2.993 1.426 -1.440", "Si -0.138 0.924 -2.066", "Si -0.821 2.575 -0.543", "Si -0.976 1.686 1.625", "Si -2.504 -0.097 1.616", "Si -1.804 -1.776 0.129", "Si -1.653 -0.868 -2.031", "Si 0.284 -2.594 0.819", "Ge 1.867 -0.798 0.825", "Si 1.120 0.905 2.333", "H 3.134 -1.639 -2.262", "H 3.863 1.353 -1.016", "H -0.049 1.498 -3.440", "H 0.149 3.705 -0.560", "H -2.150 3.110 -0.949", "H -1.461 2.748 2.555", "H -3.848 0.401 1.209", "H -2.624 -0.662 2.989", "H -2.806 -2.882 0.126", "H -1.213 -1.916 -2.994", "H -2.998 -0.393 -2.458", "H 0.743 -3.668 -0.104", "H 0.164 -3.183 2.181", "H 3.261 -1.318 1.254", "H 2.102 2.024 2.358", "H 1.012 0.361 3.715"], "the reactants' complex": ["O -0.453 1.852 -0.893", "Si -0.644 0.207 -0.802", "O -2.119 -0.254 -1.369", "Si -0.333 -0.334 1.472", "Si -0.404 -2.664 1.742", "Si 1.291 -3.705 0.495", "Si 3.375 -2.855 1.165", "Si 3.460 -0.530 0.845", "Si 1.771 0.461 2.141", "Si 3.150 -0.064 -1.434", "Ge 1.017 -0.896 -2.138", "Si 0.967 -3.262 -1.786", "F -3.598 3.181 -2.640", "F -1.336 3.055 -2.973", "O -4.149 1.329 -0.731", "O -3.521 2.466 1.698", "O -1.029 3.486 1.209", "H -0.749 2.325 -1.729", "H -2.910 0.300 -1.091", "H -1.397 0.289 2.310", "H -0.235 -3.009 3.182", "H -1.733 -3.183 1.310", "H 1.254 -5.177 0.740", "H 4.459 -3.512 0.382", "H 3.602 -3.171 2.603", "H 4.791 -0.021 1.292", "H 2.015 0.142 3.576", "H 1.816 1.943 1.995", "H 3.224 1.405 -1.667", "H 4.246 -0.700 -2.217", "H 0.811 -0.583 -3.641", "H -0.342 -3.817 -2.230", "H 2.034 -3.926 -2.586", "H -3.953 1.754 0.140", "H -2.518 3.127 -2.809", "H -4.013 2.037 -1.400", "H -4.100 3.213 1.912", "H -2.621 2.862 1.580", "H -0.758 2.914 0.449", "H -0.368 3.317 1.897"], "saddle 1": ["O -1.669 0.719 -1.343", "Si -0.260 1.104 -0.567", "O 0.370 2.646 -0.736", "Si 0.305 -0.106 1.375", "Si -0.181 -2.387 1.079", "Si 1.135 -3.364 -0.598", "Si 3.395 -3.132 -0.007", "Si 3.957 -0.863 0.212", "Si 2.595 0.089 1.866", "Si 3.534 0.247 -1.806", "Ge 1.188 0.098 -2.266", "Si 0.749 -2.231 -2.613", "F -4.974 0.322 1.611", "F -1.548 2.200 0.841", "O -4.273 1.435 -0.849", "O -3.100 1.374 2.679", "O -3.322 3.931 -0.042", "H -2.556 0.998 -1.005", "H -0.038 3.272 -0.116", "H -0.416 0.315 2.612", "H 0.052 -3.109 2.364", "H -1.624 -2.556 0.741", "H 0.803 -4.815 -0.715", "H 4.256 -3.768 -1.045", "H 3.656 -3.841 1.279", "H 5.391 -0.744 0.614", "H 2.866 -0.583 3.171", "H 2.955 1.526 2.036", "H 3.960 1.671 -1.675", "H 4.361 -0.354 -2.893", "H 0.973 0.787 -3.648", "H -0.667 -2.445 -3.030", "H 1.608 -2.816 -3.683", "H -4.110 2.375 -0.610", "H -4.163 0.750 2.090", "H -4.615 1.026 -0.029", "H -2.453 1.675 1.966", "H -2.607 0.757 3.242", "H -2.954 4.433 -0.784", "H -2.577 3.364 0.284"], "intermediate 1": ["O -1.892 1.330 0.964", "Si -0.257 1.081 1.259", "O 0.803 2.343 0.817", "Si 0.406 -0.944 2.292", "Si -0.852 -2.794 1.568", "Si -0.327 -3.504 -0.603", "Si 1.971 -3.972 -0.704", "Si 3.213 -2.053 -0.172", "Si 2.687 -1.441 2.027", "Si 2.569 -0.277 -1.556", "Ge 0.249 0.236 -1.159", "Si -0.807 -1.732 -2.054", "F -0.440 1.779 2.837", "F -1.885 3.535 -2.500", "O -3.151 1.322 -1.455", "O -2.637 3.949 1.301", "O -0.694 4.272 -0.556", "H -2.253 1.208 0.053", "H -2.443 4.263 2.198", "H 0.192 -0.896 3.775", "H -0.622 -3.919 2.522", "H -2.307 -2.468 1.640", "H -1.098 -4.743 -0.925", "H 2.312 -5.076 0.239", "H 2.327 -4.444 -2.073", "H 4.671 -2.365 -0.274", "H 3.049 -2.550 2.958", "H 3.508 -0.262 2.430", "H 2.875 -0.637 -2.974", "H 3.444 0.891 -1.232", "H -0.009 1.303 -2.281", "H -2.292 -1.572 -2.127", "H -0.369 -2.095 -3.436", "H 1.027 2.919 1.566", "H -2.715 2.059 -1.932", "H -3.008 0.539 -2.009", "H -2.436 2.980 1.316", "H -0.069 3.584 -0.223", "H -1.395 4.311 0.150", "H -1.342 3.844 -1.667"], "saddle 2": ["O -1.876 1.400 1.145", "Si -0.307 1.186 1.607", "O 0.746 2.353 1.020", "Si 0.398 -0.943 2.255", "Si -0.973 -2.634 1.366", "Si -0.326 -3.476 -0.726", "Si 1.958 -4.010 -0.642", "Si 3.228 -2.077 -0.242", "Si 2.694 -1.308 1.905", "Si 2.612 -0.367 -1.717", "Ge 0.312 0.194 -1.219", "Si -0.684 -1.745 -2.261", "F -0.491 1.842 3.136", "F -1.970 3.363 -2.401", "O -3.078 1.126 -1.238", "O -2.677 4.055 1.325", "O -0.713 4.204 -0.536", "H -2.206 1.196 0.231", "H -2.497 4.414 2.207", "H 0.219 -1.041 3.743", "H -0.991 -3.741 2.368", "H -2.369 -2.113 1.284", "H -1.109 -4.722 -0.995", "H 2.217 -5.027 0.418", "H 2.372 -4.624 -1.937", "H 4.680 -2.430 -0.275", "H 3.133 -2.301 2.930", "H 3.428 -0.042 2.195", "H 2.942 -0.800 -3.113", "H 3.538 0.777 -1.440", "H 0.098 1.256 -2.376", "H -2.171 -1.592 -2.391", "H -0.223 -2.181 -3.617", "H 1.071 2.968 1.699", "H -2.705 1.868 -1.761", "H -2.872 0.327 -1.748", "H -2.494 3.089 1.398", "H -0.105 3.529 -0.156", "H -1.407 4.315 0.167", "H -1.399 3.712 -1.608"], "intermediate 2": ["O -2.016 1.156 0.690", "Si -0.936 1.120 1.928", "O 0.079 2.407 1.881", "Si 0.164 -0.918 2.255", "Si -1.175 -2.767 1.663", "Si -0.621 -3.893 -0.325", "Si 1.712 -4.029 -0.520", "Si 2.575 -1.859 -0.745", "Si 2.339 -0.855 1.358", "Si 1.456 -0.648 -2.417", "Ge -0.906 -0.395 -1.951", "Si -1.461 -2.738 -2.187", "F -1.843 1.437 3.238", "F -0.531 3.677 -1.998", "O 1.459 2.830 -0.332", "O -2.324 3.685 -0.419", "O -1.255 4.873 1.774", "H -1.734 0.656 -0.145", "H -2.005 4.241 0.341", "H 0.336 -0.970 3.740", "H -1.073 -3.730 2.799", "H -2.595 -2.313 1.617", "H -1.179 -5.275 -0.192", "H 2.320 -4.705 0.663", "H 2.057 -4.850 -1.717", "H 4.045 -1.947 -1.009", "H 3.215 -1.575 2.328", "H 2.798 0.563 1.336", "H 1.841 -1.295 -3.714", "H 2.154 0.681 -2.449", "H -1.316 0.056 -3.422", "H -2.943 -2.961 -2.181", "H -0.975 -3.481 -3.396", "H 0.641 2.531 1.057", "H 0.799 3.106 -1.006", "H 1.894 2.049 -0.707", "H -2.342 2.770 -0.046", "H -0.634 5.597 1.597", "H -0.691 4.083 1.932", "H -1.329 3.684 -1.318"], "saddle 3": ["O 1.279 -3.389 0.408", "Si 0.868 -1.936 1.047", "O -0.672 -1.552 0.765", "Si 2.455 -0.386 0.309", "Si 2.033 0.203 -1.931", "Si 0.827 2.188 -2.277", "Si 1.842 3.869 -0.993", "Si 1.565 3.386 1.286", "Si 2.761 1.428 1.779", "Si -0.713 3.170 1.795", "Ge -1.701 1.345 0.584", "Si -1.444 2.043 -1.703", "F 1.054 -2.086 2.671", "F -0.494 -5.316 -0.124", "O -1.600 -2.057 -1.760", "O -2.569 -4.263 -0.566", "O -2.782 -2.925 1.750", "H 0.601 -4.088 0.243", "H -1.062 -0.335 0.783", "H 3.755 -1.126 0.307", "H 1.361 -0.944 -2.604", "H 3.358 0.374 -2.597", "H 0.987 2.531 -3.724", "H 1.222 5.189 -1.306", "H 3.292 3.974 -1.325", "H 2.185 4.481 2.093", "H 2.455 0.975 3.166", "H 4.214 1.764 1.748", "H -1.350 4.496 1.525", "H -0.821 2.965 3.272", "H -3.238 1.577 0.832", "H -2.079 1.055 -2.630", "H -2.051 3.366 -2.048", "H -1.450 -4.858 -0.335", "H -2.187 -1.334 -2.028", "H -1.240 -1.787 -0.878", "H -2.326 -3.487 -1.142", "H -2.802 -3.834 0.305", "H -2.010 -2.367 1.467", "H -3.525 -2.309 1.833"], "the products' complex": ["O 1.667 0.486 -0.012", "Si 1.398 2.071 -0.257", "O 0.807 2.857 1.033", "Si 0.065 2.374 -2.141", "Si -2.194 2.091 -1.583", "Si -2.670 -0.139 -1.033", "Si -2.190 -1.455 -2.916", "Si 0.103 -1.354 -3.400", "Si 0.737 0.869 -3.810", "Si 1.309 -2.425 -1.687", "Ge 0.064 -2.610 0.350", "Si -1.460 -0.838 0.866", "F 2.855 2.744 -0.601", "F 1.423 2.149 3.344", "O 2.355 -0.149 2.473", "O -0.490 0.852 4.534", "O 0.641 -1.615 4.146", "H 1.910 0.157 0.904", "H 1.054 2.586 1.987", "H 0.275 3.766 -2.633", "H -3.034 2.491 -2.747", "H -2.539 2.991 -0.447", "H -4.128 -0.242 -0.732", "H -2.980 -0.958 -4.078", "H -2.587 -2.870 -2.669", "H 0.353 -2.107 -4.666", "H 2.215 0.947 -3.981", "H 0.117 1.283 -5.101", "H 1.552 -3.820 -2.159", "H 2.640 -1.804 -1.476", "H -0.808 -3.884 0.204", "H -0.785 0.318 1.499", "H -2.443 -1.369 1.854", "H 1.025 -2.873 1.529", "H 1.790 -0.797 2.950", "H 2.086 0.722 2.869", "H 0.229 1.402 4.112", "H -0.520 1.133 5.460", "H 0.138 -0.782 4.328", "H 0.019 -2.198 3.686"]}, "run_times": ["search by a learned potential (OrbMol-v2) plus a model of solvation (40 atoms): 1,335 s on 32 vCPUs (AMD EPYC).", "convergence of saddles, with the descents to their ends, by B3LYP-D4 in C-PCM water, in PySCF, 5 runs (40 atoms): 1,637 to 5,652 s each on 32 vCPUs (AMD EPYC, Intel Xeon).", "relaxation of the lowest candidates by B3LYP-D4 in C-PCM water, in PySCF, 4 runs (40 atoms): 1,518 to 2,018 s each on 32 vCPUs (AMD EPYC).", "vibrations by B3LYP-D4 in C-PCM water, in PySCF, 23 runs (28 to 40 atoms): 830 to 1,818 s each on 32 vCPUs (AMD EPYC, Intel Xeon).", "def2-TZVPD single points in PySCF, in four functionals in SMD water, and in ωB97M-V also in C-PCM and a vacuum, 9 runs (40 atoms): 968 to 1,665 s each on 16 vCPUs (AMD EPYC, Intel Xeon).", "search by a learned potential (OrbMol-v2) plus a model of solvation, 3 runs (12 to 30 atoms): 333 to 849 s each on 16 vCPUs (AMD EPYC).", "relaxation of the lowest candidates by B3LYP-D4 in C-PCM water, in PySCF, 2 runs (28 to 30 atoms): 655 to 1,099 s each on 16 vCPUs (AMD EPYC).", "relaxation of the lowest candidates by B3LYP-D4 in C-PCM water, in PySCF, 2 runs (2 to 12 atoms): 12 to 105 s each on 4 vCPUs (AMD EPYC).", "vibrations by B3LYP-D4 in C-PCM water, in PySCF, 2 runs (2 to 12 atoms): 7 to 189 s each on 4 vCPUs (AMD EPYC).", "search by a learned potential (OrbMol-v2) plus a model of solvation (2 atoms): 11 s on 4 vCPUs (AMD EPYC).", "def2-TZVPD single points in PySCF, in four functionals in SMD water, and in ωB97M-V also in C-PCM and a vacuum, 2 runs (28 to 30 atoms): 785 to 1,122 s each on 8 vCPUs (AMD EPYC, Intel Xeon).", "def2-TZVPD single points in PySCF, in four functionals in SMD water, and in ωB97M-V also in C-PCM and a vacuum, 2 runs (2 to 12 atoms): 11 to 116 s each on 4 vCPUs (AMD EPYC, Intel Xeon)."]}